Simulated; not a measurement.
{"formula": "InGaZrBr6", "space_group": "P-31c", "property": "electric field gradients and quadrupole couplings", "method": {"name": "r²SCAN+rVV10", "program": "dft", "known_error": "In our tests on 74 crystals, 83 quadrupole couplings of various elements lay typically 10% from the measured ones, and within 25% four times in five, though small ones can be far off."}, "notes": ["The gradients are for atoms at rest. Vzz is the tensor's principal value of largest size. A coupling is the size of eQVzz/h, for the isotope's tabulated quadrupole moment Q (Stone, IAEA, INDC(NDS)-0833, 2021).", "Spin–orbit coupling is left out, which can move the gradients at and beside In. In our tests it moved some heavy elements' by next to nothing, and Bi's in Bi₂Se₃ by over half.", "The remaining notes are on the crystal's structure and ground state.", "The gap of a halide in r²SCAN+rVV10 is typically 25 to 35% too narrow, by our tests."], "caution": "Some of these results are doubtful; see the notes after them.", "values": {"sites": {"In": {"Vzz_1e21_V_per_m2": 0.95, "asymmetry": 0.0, "isotope": "115In", "quadrupole_coupling_size_MHz": 17.8, "highest_NQR_line_MHz": 2.96}, "Ga": {"Vzz_1e21_V_per_m2": 0.7, "asymmetry": 0.0, "isotope": "69Ga", "quadrupole_coupling_size_MHz": 2.9, "highest_NQR_line_MHz": 1.45}, "Zr": {"Vzz_1e21_V_per_m2": 0.126, "asymmetry": 0.0, "isotope": "91Zr", "quadrupole_coupling_size_MHz": 0.535, "highest_NQR_line_MHz": 0.16}, "Br": {"Vzz_1e21_V_per_m2": -12.3, "asymmetry": 0.87, "Vzz_axis": "at 84° to its shortest bond (to Zr)", "isotope": "79Br", "quadrupole_coupling_size_MHz": 91.6, "highest_NQR_line_MHz": 51.3}}}, "structure": {"cell": {"a": 7.459, "c": 12.742}, "sites": [["In", "2b", 0, 0, 0], ["Ga", "2c", "1/3", "2/3", 0.25], ["Zr", "2d", "2/3", "1/3", 0.25], ["Br", "12i", 0.0379, 0.385, 0.6305]], "relaxed_in": "r²SCAN+rVV10", "starting_structure": "a calculated one from the Alexandria database"}, "ground_state": {"method": "r²SCAN+rVV10", "program": "dft", "energy_above_hull_meV_per_atom": 59, "magnetic_order": "none"}, "notes_on_the_results": {"notes": ["By Löwdin's projections, Br's p orbital along the axis of Vzz holds 1.86 electrons, and the two across it 1.73 each on average. These counts move charge from anions to cations, so they compare only between sites with like neighbours, and to about 0.03 electron. In our tests an imbalance of under 0.2 electron followed the gradient poorly.", "Where the asymmetry is near 1, Vzz's sign and axis say little."]}, "run_times": {"this_property": ["r²SCAN+rVV10 single point with electric field gradients (18 atoms, 75 k-points): 16 s on 16 vCPUs (Intel Xeon).", "r²SCAN+rVV10 single point (18 atoms, 75 k-points): 16 s on 16 vCPUs (Intel Xeon).", "Together these used 8.5 vCPU-minutes."]}}